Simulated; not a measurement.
{"material": "amorphous Si₅₃Y₂₄Zr₂₃ oxynitride with 30% N", "nominal_atomic_percent": {"N": 18.61, "O": 43.43, "Si": 20.12, "Y": 9.11, "Zr": 8.73}, "how_its_cells_were_made": "The learned potential PET-MAD-S 1.6 cooled 6 melts of about 101 atoms (starting temperature 3900 to 4400 K) at 85 to 96 K/ps, with its pressure corrected to DFT's, to 45% of their starting temperature, and then to 300 K in a few ps. VASP, in r²SCAN+rVV10 without spin, then relaxed each glass's atoms and volume at 0 K. Springs kept the hot anions from pairing. So fast a quench leaves more disorder than a real glass has, and the composition may really crystallise or unmix.", "cell": "Number 1 of 6. One cell's values scatter about the glass's.", "atoms_in_the_cell": {"N": 19, "O": 43, "Si": 20, "Y": 9, "Zr": 9}, "structure": {"method": "A learned potential's quench, last relaxed in r²SCAN+rVV10 by our DFT code.", "cubic_cell_side_angstrom": 11.008, "positions_angstrom": {"N": [[0.64, 5.39, 4.24], [1.32, 3.78, 6.64], [4.82, 6.14, 5.93], [2.12, 9.31, 2.5], [5.56, 8.96, 4.37], [6.68, 4.22, 1.73], [9.83, 2.22, 7.34], [6.5, 6.69, 3.27], [10.14, 7.18, 0.4], [6.79, 4.38, 6.99], [0.49, 2.62, 10.91], [10.54, 9.48, 3.03], [6.63, 9.27, 9.28], [1.61, 6.66, 1.81], [1.26, 0.57, 3.84], [4.31, 4.47, 2.95], [4.0, 0.49, 8.35], [1.22, 1.02, 6.75], [10.7, 4.72, 1.66]], "O": [[3.88, 9.0, 6.84], [4.29, 6.15, 10.92], [4.27, 10.03, 10.82], [3.43, 6.47, 8.43], [1.73, 9.49, 5.3], [4.92, 1.49, 10.78], [6.01, 10.42, 6.79], [2.34, 0.82, 10.38], [10.5, 2.17, 2.47], [9.92, 5.19, 6.32], [10.71, 2.51, 4.94], [4.41, 3.31, 5.98], [5.19, 4.36, 9.25], [7.23, 0.87, 1.92], [10.78, 0.17, 9.78], [7.57, 8.26, 6.79], [7.91, 4.58, 9.49], [0.93, 5.3, 10.42], [4.3, 8.16, 2.31], [2.74, 7.38, 4.46], [2.55, 3.96, 0.96], [6.66, 9.31, 2.03], [8.88, 3.02, 0.76], [9.67, 6.69, 3.09], [1.41, 8.75, 10.42], [6.11, 6.46, 8.76], [6.4, 4.35, 4.5], [8.21, 9.66, 4.24], [4.68, 0.31, 3.23], [1.1, 6.55, 6.67], [7.36, 1.73, 4.37], [10.22, 8.11, 5.18], [9.02, 4.13, 3.7], [0.55, 0.18, 1.18], [8.37, 10.62, 7.7], [10.38, 10.68, 5.56], [8.89, 7.59, 9.13], [10.77, 9.12, 8.03], [3.82, 0.35, 5.65], [2.74, 3.46, 9.49], [8.62, 9.45, 10.96], [1.93, 3.0, 3.45], [7.3, 7.26, 0.27]], "Si": [[5.49, 4.55, 5.92], [5.78, 8.16, 2.82], [5.92, 5.05, 3.05], [10.44, 3.11, 1.12], [0.37, 6.13, 0.76], [0.27, 2.47, 6.54], [1.05, 10.94, 5.46], [0.8, 0.93, 10.78], [10.2, 5.19, 3.3], [7.11, 9.61, 7.7], [6.67, 4.89, 8.57], [4.38, 10.58, 7.01], [3.87, 0.41, 10.03], [9.77, 9.52, 4.55], [0.59, 2.12, 3.66], [0.87, 10.41, 2.55], [7.73, 8.26, 10.05], [1.67, 3.85, 10.58], [0.54, 5.15, 5.99], [4.63, 6.0, 9.36]], "Y": [[9.82, 7.34, 7.16], [6.39, 10.66, 0.18], [3.87, 2.13, 4.16], [3.05, 2.48, 7.6], [8.51, 3.39, 5.89], [8.4, 5.36, 0.34], [4.68, 3.73, 0.41], [3.06, 8.15, 0.55], [8.78, 8.3, 1.91]], "Zr": [[6.65, 10.94, 3.68], [10.58, 8.87, 10.04], [2.37, 4.97, 2.79], [3.08, 7.21, 6.57], [0.9, 7.71, 3.64], [7.83, 2.73, 2.55], [6.33, 7.41, 5.38], [3.5, 9.55, 4.01], [10.19, 0.25, 7.78]]}}, "density": {"method": "The volume that VASP's r²SCAN+rVV10 gave after the learned potential's quench.", "known_error": "It was 4% from the measured density (root mean square) in 45 oxide glasses and dense films.", "g_per_cm3": 3.91}, "thermal_conductivity": {"method": "Calculated by the harmonic theory of Allen and Feldman, in r²SCAN+rVV10 without spin, by our plane-wave PAW DFT code. That relaxed the cell's atoms again at its volume, to 0.003 eV/Å, and found its force constants by perturbation theory, at 500 eV and Γ. They were interpolated to 4×4×4 wavevectors, with the long-ranged forces of the Born charges. A mode's diffusivity sums its couplings to the others by the heat flux, and we gave that sum's delta function a Gaussian's standard deviation of 1.3 meV, which is four spacings of the lower half of the modes. The modes have Bose–Einstein statistics, and the structure is frozen at every temperature. Anharmonicity, the long free paths of sound waves, any electrons' heat and a film's interfaces are left out.", "known_error": "It usually reads low, and it failed its check on films. For about 55 bulk oxide glasses at room temperature, it gave a median 0.8 of the measured value, and 0.65 to 1.1 for eight in ten. About a quarter of those were measured as diffusivities, which we multiplied by our own heat capacities. For 19 oxide and nitride films the median was 0.8 too, but that range was 0.5 to 1.6, and it predicted the changes between one laboratory's films no better than assuming none. In–Zn and In–Ga–Zn oxides read 0.45 to 0.75, and no oxide of Hf or Zr could be checked. Other temperatures are nearly unchecked, and the cold values can be much lower still, as Si₃N₄'s was at 100 K.", "at_300_k_w_per_m_k": 0.759, "along_x_y_and_z_at_300_k_w_per_m_k": [0.743, 0.823, 0.711], "by_temperature_w_per_m_k": {"100 K": 0.395, "150 K": 0.537, "200 K": 0.636, "250 K": 0.706, "300 K": 0.759, "400 K": 0.829, "500 K": 0.871, "600 K": 0.898}}, "dielectric_response": {"method": "Perturbation theory in r²SCAN+rVV10 by our DFT code, on a shifted 2×2×2 mesh, with the ions' part from the harmonic modes at Γ. One soft mode can dominate that part in a cell.", "known_error": "These weren't themselves checked against measurements. In 356 oxide cells both constants were a median 2% above those of a method in VASP, whose static constant erred by about 25% against measured oxides. That one was 1.6 to 1.8 times too high for five of nine films with much La or Zr, and only 0.4 to 0.6 of the four highest measured constants, those of Nb₂O₅, SrTa₂O₆, LaLuO₃ and a bismuth borate.", "electronic_dielectric_constant": 3.73, "static_dielectric_constant": 13.6, "mean_born_charges_e": {"N": -2.49, "O": -2.14, "Si": 3.22, "Y": 3.81, "Zr": 4.51}}, "run_times": ["r²SCAN+rVV10 relaxation, perturbation theory with a field and Allen–Feldman sums in our DFT code (100 atoms): 489 s on 16 vCPUs (AMD EPYC)."]}